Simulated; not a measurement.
{"formula": "C12H13BrO3", "space_group": "P2_1", "property": "orbital make-up of the electronic states", "method": {"name": "r²SCAN+rVV10, with Löwdin's projections of the states", "program": "our DFT code", "known_error": "In our tests on 61 crystals, our DFT code and VASP agreed within 0.05 eV on a centre and 1 point on a share nine times in ten, but another choice of orbitals often changes a share by 10 to 60% of itself, and typically moves a centre by 0.1 eV, or by 0.3 for an early metal's d and 0.7 for a metal's p."}, "notes": ["Our DFT code projects the states on free atoms' orbitals, made orthogonal by Löwdin's method, and our own script averages over energy, so counts and shares are approximate.", "A shell's centre is the mean energy of the middle 80% of its filled states, over all its element's atoms, and its marks are the means around their 10% and 90% points. Its count includes its share of the bonds, so a formally empty shell has one too.", "What a shell has below the lowest energy that is counted, as in the 2s bands of N, O and F, is left out, so its count can be short.", "Energies are from the valence-band top, and states are counted down to −12 eV. A shell may have gaps between its marks, so its centre is a mean and needn't be a level. Weight in a distant band can pull a mark far out, and the centre too.", "The shares of the highest filled and the lowest empty state are means over any states that are degenerate with them. Those within 0.3 eV can differ, since a flatter band nearby can outweigh that state.", "The rest of the states lies in shells that aren't named, such as most elements' outer s, or in no orbital, as between the atoms.", "These states are calculated without spin–orbit coupling, which would split Br 4p.", "The remaining notes are on the crystal's structure and ground state.", "In a crystal of molecules, the gap in r²SCAN+rVV10 was typically 35 to 45% narrower than by G₀W₀ in our tests."], "values": {"filled_shells": {"C 2p": {"electrons_per_atom": 2.7, "centre_eV": -4.56, "lower_mark_eV": -8.9, "upper_mark_eV": -1.1}, "H 1s": {"electrons_per_atom": 0.7, "centre_eV": -5.12, "lower_mark_eV": -9.3, "upper_mark_eV": -1.8}, "O 2p": {"electrons_per_atom": 4.5, "centre_eV": -3.2, "lower_mark_eV": -7.9, "upper_mark_eV": -0.4}, "Br 4p": {"electrons_per_atom": 5.0, "centre_eV": -2.11, "lower_mark_eV": -5.2, "upper_mark_eV": -0.5}}, "shares_within_0.3_eV_of_the_valence_band_top_percent": {"C 2p": 43, "O 2p": 34, "Br 4p": 14, "H 1s": 6, "the rest": 2}, "shares_within_0.3_eV_of_the_conduction_band_bottom_percent": {"C 2p": 86, "Br 4p": 3, "H 1s": 2, "O 2p": 1, "the rest": 9}, "shares_of_the_highest_filled_state_percent": {"C 2p": 49, "O 2p": 29, "Br 4p": 14, "H 1s": 5, "the rest": 2}, "shares_of_the_lowest_empty_state_percent": {"C 2p": 88, "H 1s": 2, "Br 4p": 1, "O 2p": 1, "the rest": 9}}, "structure": {"cell": {"a": 5.681, "b": 7.561, "c": 12.499, "beta": 100.33}, "sites": [["C", "2a", 0.0151, 0, 0.2008], ["C", "2a", 0.0562, 0.1088, 0.1164], ["C", "2a", 0.0501, 0.6658, 0.2257], ["C", "2a", 0.0776, 0.4556, 0.3897], ["C", "2a", 0.0992, 0.7462, 0.9212], ["C", "2a", 0.1814, 0.5346, 0.7494], ["C", "2a", 0.1765, 0.8454, 0.2352], ["C", "2a", 0.2096, 0.5517, 0.3103], ["C", "2a", 0.2964, 0.7744, 0.8724], ["C", "2a", 0.3257, 0.6508, 0.4963], ["C", "2a", 0.3386, 0.6717, 0.7854], ["C", "2a", 0.3692, 0.6877, 0.3826], ["H", "2a", 0.0279, 0.6109, 0.1438], ["H", "2a", 0.0656, 0.8295, 0.9873], ["H", "2a", 0.1133, 0.9353, 0.6416], ["H", "2a", 0.128, 0.181, 0.7537], ["H", "2a", 0.1001, 0.2214, 0.4583], ["H", "2a", 0.2116, 0.0867, 0.0787], ["H", "2a", 0.2114, 0.4549, 0.6809], ["H", "2a", 0.3218, 0.8443, 0.1873], ["H", "2a", 0.3134, 0.457, 0.2726], ["H", "2a", 0.3247, 0.7714, 0.5438], ["H", "2a", 0.4578, 0.5589, 0.5397], ["H", "2a", 0.4924, 0.6954, 0.747], ["H", "2a", 0.4412, 0.179, 0.624], ["O", "2a", 0.0898, 0.5738, 0.4803], ["O", "2a", 0.1956, 0.2972, 0.4193], ["O", "2a", 0.2775, 0.8585, 0.3481], ["Br", "2a", 0.4844, 0.4555, 0.0693]], "relaxed_in": "r²SCAN+rVV10", "starting_structure": "a measured one from the Crystallography Open Database"}, "ground_state": {"method": "r²SCAN+rVV10", "program": "our DFT code", "energy_above_hull_meV_per_atom": 213, "magnetic_order": "none"}, "notes_on_the_results": {"notes": ["The remaining notes are on the crystal's structure and ground state.", "Its volume ends 7% smaller than in the measured structure from which it began. The calculation leaves out thermal and zero-point expansion."]}, "run_times": {"this_property": ["Our DFT code, r²SCAN+rVV10 single point with density of states (58 atoms, 60 k-points, 400-point k-mesh for the density of states): 2.0 min on 16 vCPUs (AMD EPYC)."]}}